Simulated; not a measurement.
{"formula": "YAu2Zn4", "space_group": "Cmmm", "property": "orbital make-up of the electronic states", "method": {"name": "r²SCAN, with Löwdin's projections of the states", "program": "our DFT code", "known_error": "In our tests on 61 crystals, our DFT code and VASP agreed within 0.05 eV on a centre and 1 point on a share nine times in ten, but another choice of orbitals often changes a share by 10 to 60% of itself, and typically moves a centre by 0.1 eV, or by 0.3 for an early metal's d and 0.7 for a metal's p."}, "notes": ["Our DFT code projects the states on free atoms' orbitals, made orthogonal by Löwdin's method, and our own script averages over energy, so counts and shares are approximate.", "A shell's centre is the mean energy of the middle 80% of its filled states, over all its element's atoms, and its marks are the means around their 10% and 90% points. Its count includes its share of the bonds, so a formally empty shell has one too.", "In our tests against measurement (in arXiv:1505.05245 and arXiv:2007.11150), r²SCAN put the d states of Zn and Cd 1.6 to 3.2 eV too high.", "Energies are from the Fermi level, and states are counted down to −12 eV, or −17 for Y 4d and Zn 3d. A shell may have gaps between its marks, so its centre is a mean and needn't be a level. Weight in a distant band can pull a mark far out, and the centre too.", "Densities of states are of both spins, and are converged to about 5%, except beside narrow peaks and in dips. Those at the Fermi level are averaged over about 0.1 eV, so beside a steep edge they take in its tail.", "The d shell of Y is wide enough to take in part of the neighbours' states, so its weight in the filled states and at the Fermi level can be too high.", "These states are calculated without spin–orbit coupling, which would split Au 5d."], "caution": "Some of these results are doubtful; see the notes after them.", "values": {"filled_shells": {"Y 4d": {"electrons_per_atom": 2.2, "centre_eV": -2.74, "lower_mark_eV": -6.3, "upper_mark_eV": -0.3}, "Au 5d": {"electrons_per_atom": 9.7, "centre_eV": -5.18, "lower_mark_eV": -6.6, "upper_mark_eV": -4.1}, "Zn 3d": {"electrons_per_atom": 10.0, "centre_eV": -7.68, "lower_mark_eV": -8.3, "upper_mark_eV": -7.0}}, "states_at_the_fermi_level_per_eV_per_atom": 0.36, "mean_states_per_eV_per_atom_in_ranges_from_the_fermi_level": {"−1.5 to 0 eV": 0.35, "−0.3 to 0 eV": 0.37, "0 to 0.3 eV": 0.36, "0 to 1.5 eV": 0.34}, "shares_at_the_fermi_level_percent": {"Y 4d": 29, "Au 5d": 5, "Zn 3d": 1, "the rest": 65}, "states_at_the_fermi_level_per_eV_per_atom_of_its_element": {"Y 4d": 0.72, "Au 5d": 0.063, "Zn 3d": 0.006}}, "structure": {"cell": {"a": 3.923, "b": 16.551, "c": 3.835}, "sites": [["Y", "2a", 0, 0, 0], ["Au", "4j", 0, 0.4164, 0.5], ["Zn", "4i", 0, 0.3063, 0], ["Zn", "4j", 0, 0.1901, 0.5]], "relaxed_in": "r²SCAN", "starting_structure": "a calculated one from the Alexandria database"}, "ground_state": {"method": "r²SCAN", "program": "our DFT code", "energy_above_hull_meV_per_atom": 48, "magnetic_order": "none"}, "notes_on_the_results": {"notes": ["Within 1.5 eV of the Fermi level the density of states, per eV and atom and averaged over about 0.1 eV, is highest (0.39) at −0.65 eV. Within 1.5 eV of the Fermi level it is lowest (0.29) at −1.45 eV.", "The rest of the states lies in shells that aren't named, such as most elements' outer s, or in no orbital, as between the atoms. At the Fermi level it is so large that the named shells are a poor description. Most metals' empty p shells aren't projected on, so their neighbours' counts and shares take in part of that weight."]}, "run_times": {"this_property": ["Our DFT code, r²SCAN single point with density of states (7 atoms, 9×9×9 k-mesh, 17×17×17 k-mesh for the density of states): 29 s on 16 vCPUs (AMD EPYC)."]}}